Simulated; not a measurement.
{"formula": "Fr3Rb2AtO6", "space_group": "C2/m", "property": "refractive index and optical absorption", "method": {"name": "r²SCAN by independent particles, moved to HSE06's gap, without excitons, local fields, phonons or spin–orbit coupling", "program": "dft", "known_error": "In our tests on 54 crystals with direct gaps over 1.2 eV, it missed the refractive index measured below the gap by 3% on average, while Abbe numbers were about a quarter too high, and absorption near the edge was often only half the measured."}, "notes": ["If p, d or f levels of At form a band edge, spin–orbit coupling mixes them, which can brighten a weak or forbidden transition, though not one that parity forbids, and can shrink the spread between polarisations.", "The onsets share the error of HSE06's gap. In our tests on 150 semiconductors to which it gave 1 to 4 eV, HSE06 missed the measured gap by 0.3 eV on average, and was up to about 1 eV too narrow in ionic ones.", "The remaining notes are on the crystal's structure and ground state.", "Nearly all the compounds of At and Fr from which the hull is built are copies of like elements' compounds, so a missing competing phase is likelier than usual.", "Spin–orbit coupling, left out unless a result names it, is strong in At. In our r²SCAN tests it raised four astatides' formation energies by 0.2 eV per At atom, lowered KAtF₄'s by as much, and narrowed the astatides' gaps by up to 0.9 eV.", "The gap in r²SCAN is typically 20 to 30% too narrow, by our tests."], "values": {"refractive_index_at_long_wavelengths": 1.86, "electronic_permittivity": 3.47, "refractive_index_at_589_nm": 1.93, "refractive_index_at_589_nm_by_polarisation": {"at 4° from a": 1.91, "along b": 1.93, "nearly perpendicular to the ab plane": 1.95}, "birefringence_at_long_wavelengths": 0.029, "birefringence_at_589_nm": 0.048, "abbe_number": null, "onset_of_direct_absorption_at_1_per_μm_eV": 2.86, "onset_above_band_gap_eV": 0.48, "onset_of_direct_absorption_at_10_per_μm_eV": 3.38, "direct_absorption_at_589_nm_per_μm": 0, "efficiency_of_an_ideal_solar_cell_0.5_μm_thick_by_direct_absorption_percent": 6.2}, "structure": {"cell": {"a": 6.952, "b": 12.061, "c": 6.957, "beta": 107.96}, "sites": [["Fr", "2a", 0, 0, 0], ["Fr", "4g", 0, 0.3276, 0], ["Rb", "4h", 0, 0.1666, 0.5], ["At", "2d", 0, 0.5, 0.5], ["O", "4i", 0.3254, 0, 0.6877], ["O", "8j", 0.1778, 0.3813, 0.6711]], "relaxed_in": "r²SCAN", "starting_structure": "a guess, made by putting other elements into another crystal's structure, with its cell estimated from like compounds, by learned potentials and a fit to DFT's volumes"}, "ground_state": {"method": "r²SCAN", "program": "dft", "energy_above_hull_meV_per_atom": 3, "magnetic_order": "none"}, "notes_on_the_results": {"notes": ["Every transition is moved up by 0.97 eV, which makes the least direct gap 2.39 eV, as in HSE06. That is also its band gap, to within 0.02 eV.", "The transition across r²SCAN's least direct gap, at Γ, is forbidden or nearly so: its Kane energy 2|p|²/m is under 0.01 eV. No transition at that point up to 3.0 eV higher has a mean Kane energy of 1 eV.", "Direct absorption that is under 1 per μm, but can still matter in a thick piece, begins at the least direct gap of 2.39 eV.", "Some polarisation reaches 1 per μm at 2.77 eV, and at 2.92 eV all of them do, a spread of 0.15 eV. The first polarisation lies at 45° from a and the last at 31° from c, 85° apart.", "Up to 9 eV, the mean ε₂, smoothed by 0.1 eV, has peaks of 2.1 at 3.7 eV and 7.7 at 7.6 eV.", "The mean index rises by 0.0791 from 656 to 486 nm, for an Abbe number of 11.8, which doesn't count, since the crystal absorbs at or near those wavelengths.", "Sunlight (AM1.5G) offers 7.8 mA/cm² above the band gap of 2.38 eV, of which a film 500 nm thick on a mirror, with no reflection at its front, absorbs 3.3. With only the radiative loss of a perfect absorber with that gap, a film's efficiency would be 6.2%."]}, "run_times": {"this_property": ["HSE06 single point with band energies (12 atoms, 4×4×4 k-mesh, bands at 2 k-points): 38 s on 32 vCPUs (Intel Xeon).", "r²SCAN single point with independent-particle optics, 2 runs (12 atoms, 4×4×4 k-mesh): 17 s (1 k-point for the optics, 18 empty bands) and 7.2 min (52 empty bands, k·p interpolation between the k-points) on 4 vCPUs (AMD EPYC).", "Together these used 50 vCPU-minutes."]}}